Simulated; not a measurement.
{"formula": "Na2Ti6O13", "space_group": "C2/m", "property": "an insulator's band gap by Slater's half-occupation idea, a semilocal stand-in for GW", "method": {"name": "the DFT-1/2 method, starting from the crystal as relaxed in r²SCAN", "program": "VASP 6.6.1; Quantum ESPRESSO 7.5 for the free atoms' tabulated potentials", "run_in": "PBEsol-1/2", "in_general": "Ferreira, Marques and Teles's method (2008) adds to PBEsol the change in an atom's potential on losing half an electron, cut off to give the widest gap. It is self-consistent, without spin–orbit coupling. Against Tran and Blaha's measured gaps (2017), ours average 0.3 eV too wide for 32 semiconductors (at worst 1.0), and too narrow for five wide-gap oxides (0.5), seven wide-gap halides (1.0), and copper(I) oxide and halides (0.9). Quantum ESPRESSO's atomic code gives that change in the potential, and VASP the levels. Our own scripts trim the change, add it to the PAW data, choose the shells and radii, and find the band edges.", "caveats": ["Its base functional and its rule for d shells were kept here partly because the alternatives overshot measured gaps further, and this crystal may have been among those compared."]}, "structure": {"cell": {"a": 15.103, "b": 3.727, "c": 9.204, "beta": 98.97}, "sites": [["Na", "4i", 0.4618, 0, 0.2667], ["Ti", "4i", 0.1148, 0, 0.0956], ["Ti", "4i", 0.1655, 0, 0.4356], ["Ti", "4i", 0.227, 0, 0.7696], ["O", "2a", 0, 0, 0], ["O", "4i", 0.0699, 0, 0.2917], ["O", "4i", 0.1262, 0, 0.6141], ["O", "4i", 0.1625, 0, 0.9127], ["O", "4i", 0.2407, 0, 0.2464], ["O", "4i", 0.2974, 0, 0.571], ["O", "4i", 0.3557, 0, 0.8819]], "relaxed_in": "r²SCAN", "starting_structure": "a measured one from the Crystallography Open Database"}, "values": {"band_gap_in_PBEsol-1/2_in_eV": 4.44, "excess_of_the_least_direct_gap_over_the_band_gap_in_PBEsol-1/2_in_eV": 0.01}, "notes_on_the_results": {"notes": ["Band gap in PBEsol-1/2, by VASP, on the structure that r²SCAN gave: 4.44 eV, indirect, from a point near k = (1, 0.37, 0) to the zone-boundary point k = (0.5, 0.5, −0.5). The least direct gap is 4.46 eV, at a point near k = (1.02, 0.36, −0.07). Here k is in the reciprocal axes of the conventional cell.", "In plain PBEsol, the valence top's projection on the atoms' orbitals is 94% O p. Half an electron was taken from O 2p.", "The radius was scanned on a coarser k-mesh, where plain PBEsol gives a gap of 3.05 eV. With O 2p's potential cut off at 1.24, 1.45 and 1.70 Å, the gap is 4.26, 4.45 and 4.26 eV, so 1.45 Å was taken.", "With the correction, the projection is 95% O p at the valence top, and 94% Ti d at the conduction bottom.", "Band gap in r²SCAN itself, by our DFT code in the ground state: 3.46 eV, direct, at a point near k = (1, 0.34, 0)."]}, "run_times": {"this_calculation": ["VASP, PBEsol-1/2 ground state and band-edge search, with the coarser runs that choose the correction (21 atoms, 48 k-points): 22 min on 16 vCPUs (Intel Xeon)."]}}